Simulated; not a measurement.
{"formula": "NpH3CPO5", "space_group": "P-1", "property": "Bader charges", "method": {"name": "r²SCAN+rVV10, with Bader's analysis of the density", "program": "our DFT code", "known_error": "In our tests on over 100 crystals, our DFT code's and VASP's mean charges of an element differed by 0.01 e in the median, and by about 0.3 e at most, in perchlorates, where our DFT code's match a calculation with all the electrons."}, "notes": ["Sites are numbered by element in the order of the structure's list, and are given only where an element's atoms differ by 0.05 e or more.", "A Bader charge is not an oxidation state: in a salt it's usually smaller, and in an alloy it also counts how the atoms share the space.", "Our own script averages the atoms' charges, and gives any maximum of the density on a bond between two like atoms of a non-metal or metalloid to those atoms.", "The values leave out spin–orbit coupling.", "The remaining notes are on the crystal's structure and ground state.", "A partly filled 5f shell has several states in r²SCAN, and a calculation can end in one that is up to 0.1 eV per atom above the lowest, with another gap and another ranking of the magnetic orders.", "The ground state's moments on neptunium are the spins alone, without the orbital moments that spin–orbit coupling brings. The real moments on neptunium, and their order, may be quite different, or they may vanish.", "r²SCAN puts the filled 5f levels of neptunium too high and the empty ones too low, so the real gap may be much wider than r²SCAN's, as it was by 1.5 to 2 eV in our tests of three dioxides.", "With spin–orbit coupling a gap in r²SCAN+rVV10 is usually too narrow, so it needn't be nearer the real one than the gap without.", "r²SCAN+rVV10 can choose the wrong magnetic order, or give one to a crystal that really has none."], "values": {"mean_charges_e": {"Np": 2.94, "H": 0.09, "C": -0.8, "P": 3.66, "O": -1.22}, "charges_of_unlike_sites_e": {"O1": -1.48, "O2": -1.48, "O3": -1.47, "O4": -0.84, "O5": -0.83}, "mean_basin_volumes_Å3": {"Np": 14.5, "H": 6.6, "C": 13.3, "P": 3.5, "O": 17.0}}, "structure": {"cell": {"a": 6.244, "b": 6.67, "c": 7.059, "alpha": 90.68, "beta": 100.65, "gamma": 97.5}, "sites": [["Np", "2i", 0.0222, 0.3541, 0.253], ["H", "2i", 0.4081, 0.0831, 0.6895], ["H", "2i", 0.4194, 0.1219, 0.9415], ["H", "2i", 0.4529, 0.3334, 0.7942], ["C", "2i", 0.3677, 0.1806, 0.7993], ["P", "2i", 0.0806, 0.1905, 0.7594], ["O", "2i", 0.014, 0.3168, 0.5809], ["O", "2i", 0.026, 0.32, 0.923], ["O", "2i", 0.0511, 0.0197, 0.2592], ["O", "2i", 0.2642, 0.7013, 0.7983], ["O", "2i", 0.308, 0.4112, 0.3048]], "relaxed_in": "r²SCAN+rVV10", "starting_structure": "a measured one from the Crystallography Open Database"}, "ground_state": {"method": "r²SCAN+rVV10", "program": "our DFT code", "energy_above_hull_meV_per_atom": 210, "magnetic_order": "antiferromagnetic"}, "notes_on_the_results": {"notes": ["The basins leave out 5% of the cell, where the density is under 0.001 electrons per bohr³."]}, "run_times": {"this_property": ["Our DFT code, r²SCAN+rVV10 single point with Bader charges (22 atoms, 144 k-points, spin-polarised): 2.0 min on 16 vCPUs (AMD EPYC)."]}}